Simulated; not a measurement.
{"material": "amorphous SiO₂/largely crystalline HfO₂ with an oxide layer of 75% Ta and 25% Cs", "family": "dipole layers between amorphous silica and largely crystalline hafnia", "design": {"dopant": "Ta", "codopant": "Cs", "share": 25}, "added_cations_1e14_per_cm2": {"Cs": 1.81, "Ta": 5.44}, "method": "Learned potentials made this structure. NEP89 quenched the two films, and PET-MAD relaxed them, and then, with every mass set to 25 u, melted the middle of the stack at 5000 K, held it at 3200 K for 4.5 ps, cooled it to 1400 K in 9 ps and then to 100 K, and relaxed it. r²SCAN at 500 eV (PAW, Γ point, dipole correction) then relaxed it for up to 12 steps, towards 0.12 eV/Å. Atoms tagged 0 stayed where the potentials put them, and those tagged 2 moved as one body. The undoped stacks' and crystalline oxides' values were calculated beforehand in the DFT code, with the same PAW files. A threshold shift is the vacuum step of a blank, which is the same stack with a layer of HfO₂, less this stack's.", "check_against_measurements": "This method missed its check: for six elements, differences between mean shifts were 0.32 V off, where 0.25 was allowed and predicting no change gives 0.44. That supports a large change's direction, and not its size. The other quantities are unchecked. No measured shift was compared for Cs.", "limits": "There is no silicon channel, gate metal or fixed charge, and the layer was put at the interface by hand. The potentials have no explicit long-range electrostatics. PET-MAD's energies favour large dipoles more than r²SCAN's do, so it probably exaggerates differences between layers. The slab's free faces can set its gap. The melt's height is fixed by an assumed volume for each oxide, which the added thickness mostly repeats.", "note": "This is one small glass. Its step scatters from glass to glass by 0.6 to 1.2 V, depending on the layer, so only the mean of many is a prediction. A state's shares are as the DFT code divides it among the atoms, and another division would give other shares.", "zero_of_the_shifts": "The blank only adds HfO₂ to HfO₂, which should shift nothing, yet its vacuum step lies 0.26 ± 0.05 V from that of the stack with no layer, for an unknown cause. So the zero of these shifts is unsure by about that much, and those from the blank were mostly more negative than the measured ones.", "threshold_shift_of_all_cells_V": {"mean": -0.837, "standard_error": 0.093, "cells": 128, "mean_from_the_stack_with_no_layer": -0.572}, "r2SCAN": {"vacuum_step_hafnia_less_silica_eV": -0.732, "slab_gap_eV": 3.794, "highest_filled_state_shares": {"O": 0.95, "Si": 0.0, "Hf": 0.05, "Cs": 0.0, "Ta": 0.0}, "lowest_empty_state_shares": {"O": 0.33, "Si": 0.0, "Hf": 0.09, "Cs": 0.0, "Ta": 0.58}, "threshold_shift_V": -0.691, "largest_force_left_eV_per_angstrom": 0.115, "dopants": {"Cs": {"effective_coordination_number": 8.88, "oxygen_bond_angstrom": 3.414, "share_of_its_oxygens_on_Si": 0.61, "share_of_its_oxygens_on_Hf": 0.33}, "Ta": {"effective_coordination_number": 4.69, "oxygen_bond_angstrom": 1.926, "share_of_its_oxygens_on_Si": 0.28, "share_of_its_oxygens_on_Hf": 0.56}}, "Si_O_Si_bridges": 44, "oxygens_on_one_Si": 8, "O_O_bonds": 0}, "structure_from_the_learned_potentials": {"cell_angstrom": [10.5, 10.5, 30.0], "elements": "O O Si O O O O O O Si Si O Si Si Si O O O Si O O O Si O O O Si Si O O Si O O O Si O Si O O Si O O O O O Si O Si O Si Si O O Si Si Si O O O O O Si O O O O Si Si O O O O Hf Hf O Hf O O Hf O Hf O O Hf Hf O Hf O Hf O O O O O O Hf O O O O O Hf O Hf O O Hf Hf O O Hf O O O O O O O O O Hf O O O O Hf O O Hf Hf Hf O O Hf O Hf Hf O O O O O Hf O O O O O O O O O O O Cs Ta O Ta O Ta Cs O O O O Ta Ta Ta", "tags": "100001000111110101000100000111101001000111011101100111001001000100101010111212121111222121222211111122111121212122212122121122121111222222221122111111111111111111111111", "positions_angstrom": [[5.036, 4.527, 10.161], [2.27, 1.735, 8.435], [4.449, 5.534, 6.237], [8.019, 7.15, 5.244], [8.524, 3.012, 6.469], [9.212, 5.178, 10.667], [5.318, 6.712, 5.496], [0.569, 9.319, 8.685], [6.514, 10.289, 7.735], [3.181, 0.841, 9.457], [9.834, 6.184, 11.781], [5.887, 9.151, 9.894], [10.239, 1.915, 12.504], [2.465, 1.675, 12.41], [6.81, 8.898, 8.552], [5.851, 3.89, 13.687], [5.598, 1.404, 5.872], [8.354, 8.914, 9.128], [6.651, 0.181, 6.137], [6.735, 7.722, 7.442], [9.37, 0.597, 7.888], [2.303, 3.287, 12.486], [8.494, 4.187, 7.582], [1.124, 5.967, 8.36], [9.398, 8.479, 6.935], [2.342, 7.92, 7.213], [1.857, 1.486, 6.847], [9.314, 3.623, 10.259], [7.492, 0.77, 9.84], [8.244, 4.44, 14.715], [6.674, 4.85, 14.75], [7.057, 4.287, 8.282], [3.938, 5.282, 12.381], [2.818, 5.676, 6.143], [5.484, 4.293, 8.627], [2.656, 0.976, 10.97], [4.62, 2.615, 6.37], [8.17, 0.663, 5.7], [8.886, 5.684, 7.165], [5.982, 0.263, 10.252], [8.77, 7.234, 12.372], [0.254, 2.704, 17.581], [1.88, 10.378, 6.615], [3.792, 1.665, 13.4], [10.422, 2.762, 11.1], [1.688, 6.075, 9.89], [4.791, 5.529, 7.832], [9.802, 4.352, 14.268], [10.295, 5.314, 13.082], [1.972, 9.331, 7.848], [1.638, 6.504, 6.894], [6.69, 6.446, 14.396], [8.887, 1.019, 12.291], [3.71, 5.257, 10.778], [9.27, 1.555, 6.565], [6.573, 7.714, 5.822], [0.652, 6.736, 10.965], [0.367, 1.914, 6.288], [4.869, 4.063, 5.637], [7.906, 3.029, 10.878], [4.868, 2.918, 7.971], [9.285, 6.987, 6.283], [3.149, 9.836, 8.84], [1.538, 8.836, 16.446], [9.59, 3.572, 8.61], [6.321, 9.27, 5.35], [7.694, 1.473, 11.292], [9.541, 9.507, 8.191], [4.764, 1.087, 9.637], [3.066, 2.214, 6.05], [2.288, 4.585, 10.264], [0.346, 6.641, 5.892], [4.696, 7.153, 20.668], [7.295, 5.557, 19.286], [9.669, 0.545, 21.013], [3.146, 0.713, 23.218], [3.103, 0.624, 21.075], [8.396, 9.804, 22.74], [5.162, 10.141, 20.372], [6.645, 7.4, 24.753], [8.498, 2.211, 20.649], [6.904, 0.628, 21.126], [6.314, 8.533, 21.042], [4.981, 3.834, 20.693], [10.146, 5.96, 23.23], [3.142, 4.586, 24.703], [8.399, 3.296, 24.326], [3.407, 2.855, 17.69], [4.897, 8.547, 24.324], [8.377, 7.264, 19.735], [1.397, 7.076, 22.937], [4.894, 1.831, 22.933], [4.896, 7.079, 22.935], [3.144, 9.837, 24.686], [9.708, 9.393, 18.47], [8.248, 9.309, 20.569], [3.82, 10.376, 18.664], [9.941, 8.181, 14.628], [3.399, 4.2, 15.173], [8.792, 4.601, 18.277], [10.144, 7.399, 24.752], [3.146, 5.96, 23.23], [4.83, 8.858, 16.411], [10.442, 7.202, 19.464], [2.918, 3.222, 20.357], [5.07, 4.875, 19.007], [6.645, 5.963, 23.227], [1.246, 4.374, 20.696], [10.15, 2.146, 24.746], [10.229, 3.18, 20.597], [8.396, 8.55, 24.324], [10.489, 5.932, 21.051], [8.401, 4.555, 22.747], [1.4, 1.83, 22.928], [1.391, 9.802, 22.739], [7.001, 3.56, 20.324], [6.648, 9.842, 24.696], [3.338, 6.386, 17.051], [4.901, 9.803, 22.74], [10.151, 4.588, 24.704], [1.697, 9.585, 20.609], [3.146, 2.143, 24.753], [6.259, 5.842, 21.081], [9.991, 0.211, 16.358], [4.891, 4.552, 22.747], [4.895, 3.296, 24.328], [10.337, 8.64, 20.863], [6.646, 4.589, 24.698], [4.245, 4.664, 17.104], [3.216, 8.305, 17.519], [6.438, 8.426, 17.479], [4.788, 7.961, 18.881], [8.394, 7.079, 22.935], [10.148, 0.711, 23.22], [6.646, 2.149, 24.749], [1.396, 8.546, 24.324], [6.646, 0.714, 23.221], [3.148, 7.396, 24.756], [10.145, 9.84, 24.695], [8.397, 1.83, 22.933], [5.976, 4.464, 16.152], [1.358, 0.693, 19.109], [1.399, 3.295, 24.326], [1.396, 4.551, 22.744], [3.201, 6.748, 10.212], [8.572, 1.553, 18.734], [4.973, 1.867, 19.858], [1.039, 1.017, 12.86], [9.981, 2.827, 13.804], [7.975, 8.53, 16.096], [3.469, 8.675, 21.038], [1.76, 8.168, 19.122], [0.142, 4.718, 15.597], [6.227, 0.883, 11.804], [3.937, 8.35, 13.396], [10.432, 4.516, 17.477], [10.146, 6.938, 17.371], [10.166, 8.638, 16.435], [3.29, 5.719, 21.112], [10.14, 0.796, 18.114], [6.83, 1.112, 15.138], [6.7, 6.509, 17.72], [6.857, 9.754, 18.934], [7.09, 9.203, 13.535], [1.095, 5.225, 18.789], [3.915, 3.692, 13.533], [8.034, 7.857, 14.115], [3.197, 1.655, 19.121]]}, "structure_after_r2SCAN": {"cell_angstrom": [10.5, 10.5, 30.0], "elements": "O O Si O O O O O O Si Si O Si Si Si O O O Si O O O Si O O O Si Si O O Si O O O Si O Si O O Si O O O O O Si O Si O Si Si O O Si Si Si O O O O O Si O O O O Si Si O O O O Hf Hf O Hf O O Hf O Hf O O Hf Hf O Hf O Hf O O O O O O Hf O O O O O Hf O Hf O O Hf Hf O O Hf O O O O O O O O O Hf O O O O Hf O O Hf Hf Hf O O Hf O Hf Hf O O O O O Hf O O O O O O O O O O O Cs Ta O Ta O Ta Cs O O O O Ta Ta Ta", "tags": "100001000111110101000100000111101001000111011101100111001001000100101010111212121111222121222211111122111121212122212122121122121111222222221122111111111111111111111111", "positions_angstrom": [[5.032, 4.499, 10.159], [2.27, 1.735, 8.435], [4.449, 5.534, 6.237], [8.019, 7.15, 5.244], [8.524, 3.012, 6.469], [9.295, 5.145, 10.64], [5.318, 6.712, 5.496], [0.569, 9.319, 8.685], [6.514, 10.289, 7.735], [3.179, 0.835, 9.455], [9.906, 6.162, 11.746], [5.892, 9.166, 9.89], [10.277, 1.839, 12.434], [2.505, 1.621, 12.4], [6.81, 8.898, 8.552], [5.972, 3.851, 13.561], [5.598, 1.404, 5.872], [8.353, 8.921, 9.129], [6.651, 0.181, 6.137], [6.735, 7.722, 7.442], [9.37, 0.597, 7.888], [2.382, 3.23, 12.429], [8.494, 4.187, 7.582], [1.124, 5.967, 8.36], [9.398, 8.479, 6.935], [2.342, 7.92, 7.213], [1.857, 1.486, 6.847], [9.361, 3.59, 10.255], [7.481, 0.813, 9.793], [8.365, 4.494, 14.628], [6.774, 4.812, 14.642], [7.057, 4.287, 8.282], [3.959, 5.244, 12.377], [2.818, 5.676, 6.143], [5.484, 4.293, 8.627], [2.647, 0.91, 10.959], [4.62, 2.615, 6.37], [8.17, 0.663, 5.7], [8.886, 5.684, 7.165], [5.99, 0.282, 10.238], [8.811, 7.177, 12.314], [0.471, 2.517, 17.472], [1.88, 10.378, 6.615], [3.846, 1.582, 13.353], [10.475, 2.683, 11.032], [1.716, 6.072, 9.877], [4.791, 5.529, 7.832], [9.909, 4.309, 14.175], [10.426, 5.28, 13.008], [1.972, 9.331, 7.848], [1.638, 6.504, 6.894], [6.731, 6.414, 14.31], [8.942, 0.925, 12.201], [3.707, 5.227, 10.786], [9.27, 1.555, 6.565], [6.573, 7.714, 5.822], [0.689, 6.769, 10.925], [0.367, 1.914, 6.288], [4.869, 4.063, 5.637], [7.96, 3.018, 10.914], [4.868, 2.918, 7.971], [9.285, 6.987, 6.283], [3.149, 9.836, 8.84], [1.74, 8.686, 16.278], [9.59, 3.572, 8.61], [6.321, 9.27, 5.35], [7.726, 1.451, 11.272], [9.541, 9.507, 8.191], [4.759, 1.099, 9.64], [3.066, 2.214, 6.05], [2.28, 4.574, 10.257], [0.346, 6.641, 5.892], [4.907, 6.966, 20.526], [7.499, 5.37, 19.138], [9.848, 0.34, 20.79], [3.363, 0.508, 23.064], [3.322, 0.427, 20.922], [8.612, 9.6, 22.585], [5.37, 9.947, 20.213], [6.861, 7.195, 24.598], [8.666, 2.025, 20.499], [7.11, 0.442, 20.98], [6.52, 8.34, 20.898], [5.171, 3.656, 20.552], [10.362, 5.756, 23.075], [3.358, 4.382, 24.549], [8.616, 3.091, 24.172], [3.594, 2.694, 17.568], [5.114, 8.343, 24.169], [8.593, 7.065, 19.604], [1.614, 6.872, 22.783], [5.111, 1.626, 22.778], [5.113, 6.874, 22.78], [3.36, 9.632, 24.532], [9.912, 9.209, 18.345], [8.456, 9.096, 20.43], [4.03, 10.196, 18.494], [10.059, 8.041, 14.525], [3.524, 4.072, 15.108], [9.005, 4.424, 18.146], [10.361, 7.194, 24.598], [3.363, 5.755, 23.075], [5.012, 8.699, 16.272], [10.653, 7.012, 19.334], [3.117, 3.023, 20.222], [5.268, 4.725, 18.877], [6.862, 5.758, 23.072], [1.44, 4.162, 20.553], [10.366, 1.941, 24.592], [10.426, 2.967, 20.459], [8.613, 8.346, 24.17], [10.7, 5.725, 20.904], [8.618, 4.35, 22.592], [1.617, 1.626, 22.773], [1.608, 9.598, 22.585], [7.188, 3.375, 20.166], [6.865, 9.638, 24.541], [3.519, 6.25, 16.958], [5.118, 9.599, 22.586], [10.367, 4.384, 24.55], [1.904, 9.392, 20.47], [3.363, 1.938, 24.598], [6.472, 5.648, 20.934], [10.181, 0.056, 16.269], [5.108, 4.348, 22.593], [5.112, 3.091, 24.174], [10.554, 8.433, 20.735], [6.863, 4.385, 24.543], [4.401, 4.522, 17.013], [3.401, 8.174, 17.386], [6.595, 8.253, 17.368], [4.988, 7.826, 18.755], [8.611, 6.875, 22.781], [10.364, 0.507, 23.065], [6.862, 1.944, 24.594], [1.613, 8.342, 24.17], [6.862, 0.509, 23.067], [3.365, 7.192, 24.601], [10.362, 9.636, 24.54], [8.614, 1.626, 22.779], [6.116, 4.341, 16.039], [1.571, 0.505, 18.984], [1.615, 3.09, 24.171], [1.613, 4.346, 22.59], [3.234, 6.718, 10.195], [8.742, 1.415, 18.568], [5.177, 1.683, 19.702], [1.076, 0.974, 12.857], [9.955, 2.776, 13.696], [8.142, 8.414, 16.017], [3.668, 8.475, 20.896], [1.956, 8.0, 18.97], [0.318, 4.553, 15.477], [6.261, 0.867, 11.79], [4.185, 8.377, 13.329], [10.645, 4.328, 17.355], [10.36, 6.778, 17.235], [10.375, 8.484, 16.323], [3.521, 5.508, 20.964], [10.325, 0.626, 18.033], [7.174, 1.061, 15.317], [6.901, 6.342, 17.587], [7.065, 9.58, 18.798], [7.216, 9.191, 13.508], [1.323, 5.032, 18.652], [4.037, 3.602, 13.465], [8.116, 7.806, 14.068], [3.401, 1.471, 18.983]]}, "run_times": ["melt and quench of 2 cells with the learned potential PET-MAD, 64 runs (168 atoms): 2,110 to 6,771 s each on 4 vCPUs (AMD EPYC, Intel Xeon).", "r²SCAN relaxation, 128 runs (168 atoms): 144 to 1,174 s each on 16 vCPUs (AMD EPYC, Intel Xeon).", "HSE06 single point, 4 runs (168 atoms): 467 to 1,101 s each on 16 vCPUs (AMD EPYC)."]}